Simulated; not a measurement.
{"formula": "Y2CuAl3", "space_group": "Cm", "property": "magnetic ground state among collinear orders", "method": {"name": "r²SCAN", "program": "dft", "known_error": "On metals with no moment on V to Ni or in an f shell in our tests, it told rightly whether a magnet has a net moment or is an antiferromagnet in 4 of 7, gave moments to 7 of 18 that have no magnetic order, and made weak magnets' moments several times too large. Its competing phases and elements may have used any of our builds. Put on one zero, their energies agreed within 0.13 meV per atom in nine of ten, but about one magnetic run in fifty ended in another state."}, "notes": ["The moments are spins alone, and a site's is that within a sphere whose radius is about 0.4 of its atom's shortest bond.", "A label such as Y1 counts that element's sites, in the structure's order.", "The polarisation is averaged over about 0.1 eV."], "caution": "Some of these results are doubtful; see the notes after them.", "values": {"magnetic_order": "ferromagnetic", "kind_of_order_is_decided_in_this_method": true, "net_moment_μB_per_formula_unit": 0.54, "magnetisation_T": 0.052, "site_moments_μB": {"Y1": 0.1, "Y2": 0.09}, "spin_polarisation_at_fermi_level_percent": 35, "list_of_orders": [{"order": "parallel spins", "energy_meV_per_magnetic_atom": 0}, {"order": "no moments", "energy_meV_per_magnetic_atom": 4.6}]}, "structure": {"cell": {"a": 10.401, "b": 4.444, "c": 7.177, "beta": 132.79}, "sites": [["Y", "2a", 0, 0, 0], ["Y", "2a", 0.0795, 0, 0.5789], ["Cu", "2a", 0.3687, 0, 0.5592], ["Al", "2a", 0.374, 0, 0.1804], ["Al", "2a", 0.6868, 0, 0.9732], ["Al", "2a", 0.7107, 0, 0.4053]], "relaxed_in": "r²SCAN", "starting_structure": "a calculated one from the Alexandria database"}, "ground_state": {"method": "r²SCAN", "program": "dft", "energy_above_hull_meV_per_atom": 32}, "notes_on_the_results": {"notes": ["By their coarse meshes of k-points, the list's energies can be several meV off.", "Learned potentials relaxed some other structures of this formula and put them higher, and DFT didn't calculate them, so one may still be lower.", "DFT often gives a metal weak moments that the real one lacks, so this one's may not be real.", "This is the lowest state found from seven collinear starts. The list's distances and energies, per Y, are from rougher runs with fewer k-points, on the structure relaxed from parallel spins. With the two compared states relaxed and with the full k-points, the best other state lies 5.7 meV per Y higher."]}}